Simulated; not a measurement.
{"formula": "SrCa7Mn6Ti2O24", "space_group": "Amm2", "property": "refractive index and optical absorption", "method": {"name": "r²SCAN+U by independent particles, moved to HSE06's gap, without excitons, local fields, phonons or spin–orbit coupling", "program": "dft", "known_error": "We have no test on magnets, and in our tests on 54 other crystals with direct gaps over 1.2 eV, it missed the refractive index measured below the gap by 3% on average."}, "notes": ["In a magnet one shift for all transitions is crude, and those within an ion's own shell, which colour many such crystals, are missing.", "The onsets share the error of HSE06's gap. In our tests on 44 magnetic insulators of 3d metals, HSE06 missed the measured gap, mostly an edge of absorption, by 0.7 eV on average, and was usually too wide.", "The remaining notes are on the crystal's structure and ground state.", "In our tests on oxides, the gap in r²SCAN with a U missed measured ones by 0.5 eV on average, and was about as often too wide as too narrow.", "r²SCAN+U can choose the wrong magnetic order, or give one to a crystal that really has none."], "caution": "The crystal's structure or ground state is in some doubt; see the notes after the results.", "structure": {"cell": {"a": 7.475, "b": 10.617, "c": 10.713}, "sites": [["Sr", "2a", 0, 0, -0.003], ["Ca", "2a", 0, 0, 0.5073], ["Ca", "2b", 0.5, 0, -0.0067], ["Ca", "2b", 0.5, 0, 0.4998], ["Ca", "4d", 0, 0.2448, 0.7447], ["Ca", "4e", 0.5, 0.2475, 0.7545], ["Mn", "4c", 0.2515, 0, 0.7483], ["Mn", "8f", 0.2514, 0.249, 0.5003], ["Ti", "4c", 0.2509, 0, 0.251], ["O", "2a", 0, 0, 0.289], ["O", "2a", 0, 0, 0.7734], ["O", "2b", 0.5, 0, 0.2108], ["O", "2b", 0.5, 0, 0.7155], ["O", "4d", 0, 0.2424, 0.4617], ["O", "4e", 0.5, 0.2426, 1.0386], ["O", "8f", 0.2859, 0.1244, 0.8744], ["O", "8f", 0.2112, 0.1305, 0.1265], ["O", "8f", 0.296, 0.1269, 0.3787], ["O", "8f", 0.2149, 0.124, 0.624]], "relaxed_in": "r²SCAN+U (U = 1.7 eV on Mn and 1.4 eV on Ti)", "starting_structure": "a calculated one from the Alexandria database"}, "values": {"refractive_index_at_long_wavelengths": 2.47, "electronic_permittivity": 6.12, "refractive_index_at_589_nm": 2.72, "refractive_index_at_589_nm_by_polarisation": {"along a": 2.77, "along b": 2.68, "along c": 2.72}, "birefringence_at_long_wavelengths": 0.046, "birefringence_at_589_nm": 0.085, "abbe_number": null, "onset_of_direct_absorption_at_1_per_μm_eV": 2.52, "onset_above_band_gap_eV": 0.32, "onset_of_direct_absorption_at_10_per_μm_eV": 2.87, "direct_absorption_at_589_nm_per_μm": 0, "efficiency_of_an_ideal_solar_cell_0.5_μm_thick_by_direct_absorption_percent": 10.6}, "ground_state": {"method": "r²SCAN+U", "program": "dft", "energy_above_hull_meV_per_atom": 23, "magnetic_order": "antiferromagnetic"}, "notes_on_the_results": {"notes": ["Every transition is moved up by 1.03 eV, which makes the least direct gap 2.21 eV, as in HSE06. That is also its band gap, to within 0.02 eV. The calculated cell is nearly 4 copies of a smaller one, whose bands it folds together, so the least direct gap here may be an indirect gap of that smaller cell.", "The transition across r²SCAN+U's least direct gap, at Γ in this cell's folded zone, is forbidden or nearly so: its Kane energy 2|p|²/m is under 0.01 eV. The first transition at that point whose mean Kane energy is 1 eV or more lies 0.71 eV higher.", "Direct absorption that is under 1 per μm, but can still matter in a thick piece, begins at the least direct gap of 2.21 eV.", "The polarisations' onsets lie close together: their spread, from where one reaches 1 per μm to where all do, is 0.05 eV.", "Up to 9 eV, the mean ε₂, smoothed by 0.1 eV, has peaks of 5.9 at 3.4 eV and 7.3 at 5.1 eV.", "The mean index rises by 0.3893 from 656 to 486 nm, for an Abbe number of 4.4, which doesn't count, since the crystal absorbs at or near those wavelengths.", "Sunlight (AM1.5G) offers 10.7 mA/cm² above the band gap of 2.20 eV, of which a film 500 nm thick on a mirror, with no reflection at its front, absorbs 6.1. With only the radiative loss of a perfect absorber with that gap, a film's efficiency would be 10.6%.", "The remaining notes are on the crystal's structure and ground state.", "The crystal's relaxation moved far from the starting structure."]}, "run_times": {"this_property": ["HSE06 single point with band energies (40 atoms, 3×3×3 k-mesh, bands at 5 k-points, spin-polarised): 66 s on 32 vCPUs (AMD EPYC).", "r²SCAN+U single point with independent-particle optics (40 atoms, 96 k-points, 24-point k-mesh for the optics, 350 bands, k·p interpolation between the k-points, spin-polarised): 5.4 min on 16 vCPUs (Intel Xeon).", "r²SCAN+U single point with independent-particle optics (40 atoms, 96 k-points, 1 k-point for the optics, 129 empty bands, spin-polarised): 5.5 min on 16 vCPUs (Intel Xeon).", "Together these used 3.5 vCPU-hours."]}}